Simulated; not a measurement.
{"formula": "LiCdWF8", "space_group": "I-4", "property": "effective masses", "method": {"name": "r²SCAN+U without spin–orbit coupling or phonons, as the bare bands' conductivity masses, averaged over each edge's carriers at 300 K", "program": "The DFT code and BoltzTraP2 26.3.1"}, "notes": ["A carrier's mass is the harmonic mean over directions.", "The distance to the next band is the least at one k-point, among the states within 0.1 eV of the edge.", "A density-of-states mass is that of one band with both spins which would hold as many carriers.", "Spin–orbit coupling on its heavy atoms can change the masses markedly.", "The moments are held in their order, which a real crystal may have lost at 300 K. Another order, even of nearly the same energy, can halve or double a heavy mass.", "Values are capped at 50 mₑ. A heavier mass is only rough, and the interpolation's noise can make it far too light.", "These masses can depend strongly on the U, and with the same U two codes differed by a quarter in one of our tests. Real carriers in such a crystal may hop as small polarons, which are left out.", "Coordinates of k are in the reciprocal axes of the conventional cell.", "The remaining notes are on the crystal's structure and ground state.", "The gap in r²SCAN+U may be too narrow, but a U on Mo or W can also open a gap in a crystal that is really a metal.", "The magnetic orders were compared without spin–orbit coupling, which is strong on W, and can change which is lowest.", "r²SCAN+U can choose the wrong magnetic order, or give one to a crystal that really has none.", "A U can give moments to a compound with one d electron that really has none, as it does the metal SrVO₃, and VO₂, whose ions really pair."], "caution": "Some of these results are doubtful; see the notes after them.", "structure": {"cell": {"a": 5.069, "c": 10.22}, "sites": [["Li", "2a", 0, 0, 0], ["Cd", "2c", 0, 0.5, 0.25], ["W", "2b", 0, 0, 0.5], ["F", "8g", 0.1416, 0.1922, 0.652], ["F", "8g", 0.189, 0.7144, 0.0698]], "relaxed_in": "r²SCAN+U (U = 3 eV on W)", "starting_structure": "a calculated one, made by putting other elements into a structure from the Materials Project or the Crystallography Open Database and relaxing it with the learned potential PET-OMat"}, "values": {"electron_mass_mₑ": 7.2, "electron_masses_by_direction_mₑ": {"in the ab plane": 4.9, "along c": "over 50"}, "electron_density_of_states_mass_mₑ": 6.8, "effective_density_of_conduction_states_at_300_K_per_cm3": 4.4e+20, "conduction_bottom_at": "zone-boundary point k = (0.5, 0.5, 0)", "distance_to_the_next_conduction_band_of_its_spin_eV": 1.15, "distance_to_the_conduction_bottom_of_the_other_spin_eV": 0.2, "hole_mass_mₑ": 9.1, "hole_masses_by_direction_mₑ": {"in the ab plane": 6.2, "along c": "over 50"}, "hole_density_of_states_mass_mₑ": 8.2, "effective_density_of_valence_states_at_300_K_per_cm3": 5.9e+20, "valence_top_at": "zone-boundary point k = (0.5, 0.5, 0.5)", "distance_to_the_next_valence_band_of_its_spin_eV": 2.28, "distance_to_the_valence_top_of_the_other_spin_eV": 2.36}, "ground_state": {"method": "r²SCAN+U", "program": "dft", "energy_above_hull_meV_per_atom": 19, "magnetic_order": "ferromagnetic", "kind_of_order_is_decided_in_this_method": false}, "notes_on_the_results": {"notes": ["The conduction band comes within 0.02 eV of its bottom at the zone-boundary point k = (0.5, 0.5, 0.5) too.", "Electrons, whose edge lies at the zone-boundary point k = (0.5, 0.5, 0): 4.86 mₑ in the ab plane and over 130 along c, with a harmonic mean of 7.16. Their band comes within 0.02 eV of that edge at the zone-boundary point k = (0.5, 0.5, 0.5), where the gap counts as direct. Their density-of-states mass, that of one band with both spins which would hold as many carriers as all their valleys do, is 6.76 mₑ. At the edge's own wavevector, the next band of its spin lies 1.24 eV higher. Among the states within 0.1 eV of the edge, that vertical distance falls to about 1.15 eV. The other spin's edge lies about 0.20 eV higher.", "Holes, whose edge lies at the zone-boundary point k = (0.5, 0.5, 0.5): 6.22 mₑ in the ab plane and 110 along c, with a harmonic mean of 9.07. Their density-of-states mass, that of one band with both spins which would hold as many carriers as all their valleys do, is 8.18 mₑ. At the edge's own wavevector, the next band of its spin lies 2.40 eV lower. Among the states within 0.1 eV of the edge, that vertical distance falls to about 2.28 eV. The other spin's edge lies about 2.36 eV lower.", "HSE06 puts the conduction bottom at zone-boundary point k = (0, 0, 1), so the electrons' masses may differ from these.", "The remaining notes are on the crystal's structure and ground state.", "The magnetic order is undecided, since the lowest states are too close to rank with confidence.", "The gap depends on the order: in r²SCAN+U and on the same k-points, another state, with opposed spins and no net moment, has a gap that is 0.12 eV wider."], "on_the_method": {"known_error": "We have no test on magnets or on bands as narrow as its electrons' and holes', whose masses depend strongly on the functional and the U, and whose real carriers often hop as small polarons."}}, "run_times": {"this_property": ["r²SCAN+U single point with band energies, 4 runs (11 atoms, 288 k-points, spin-polarised): from 14 s (bands at 139 k-points) to 70 s (bands at 320 k-points) on 16 vCPUs, summing to 2.4 min.", "BoltzTraP2, band interpolation and Boltzmann transport (11 atoms, 3 bands, 186 irreducible k-points): 4 s on 4 vCPUs (AMD EPYC).", "Together these used 39 vCPU-minutes."]}}